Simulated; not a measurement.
{"formula": "Ce3Ni13B2", "space_group": "P6/mmm", "property": "magnetocrystalline anisotropy and orbital moments", "method": {"name": "r²SCAN with spin–orbit coupling, by second variation with a local stand-in for r²SCAN's exchange–correlation kernel in the spins' response", "program": "dft", "known_error": "Our tests hardly cover such a crystal, and so don't give its error."}, "notes": ["None of the figures below is given as a value, since its Ce has a 4f moment, which semilocal functionals spread into a band, so that in our tests on CeRh₃B₂ and CePd₂Al₃, of three such metals, PBE's easy direction was wrong.", "The finest k-mesh has 2,048 points, with 130 empty bands and a smearing of 0.1 eV.", "The remaining notes are on the crystal's structure and ground state.", "r²SCAN leaves the 4f electron of trivalent Ce at the Fermi level, which can make an insulator a metal. A partly filled 4f shell has several states in r²SCAN, and a calculation can end in one that is up to 0.1 eV per atom above the lowest."], "caution": "The crystal's structure or ground state is in some doubt; see the notes after the results.", "values": {"anisotropy_constant_MJ_per_m3": null}, "structure": {"cell": {"a": 4.916, "c": 10.931}, "sites": [["Ce", "1a", 0, 0, 0], ["Ce", "2e", 0, 0, 0.3322], ["Ni", "3g", 0.5, 0, 0.5], ["Ni", "4h", "1/3", "2/3", 0.3183], ["Ni", "6i", 0.5, 0, 0.1333], ["B", "2c", "1/3", "2/3", 0]], "relaxed_in": "r²SCAN", "starting_structure": "a calculated one from the Materials Project"}, "ground_state": {"method": "r²SCAN", "program": "dft", "energy_above_hull_meV_per_atom": 10, "magnetic_order": "ferrimagnetic", "kind_of_order_is_decided_in_this_method": false}, "notes_on_the_results": {"notes": ["Spin–orbit coupling is added to the collinear state by second variation. In r²SCAN the spin moments within atomic spheres are Ce1 0.35, Ce2 0.26, Ni1 −0.15, Ni2 −0.09 μB. The magnetic atoms are taken to be those of Ce1, Ce2 and Ni1.", "The easy axis comes out as c. Spins at right angles to it, along a, cost 0.208 meV per magnetic atom more, so K = 0.87 MJ/m³, to within about 0.10 from the k-points and their smearing.", "Orbital moments within atomic spheres, in second variation, with the spins along c and then along a, and positive where parallel to the atom's spin: Ce1 −0.072 and −0.220; Ce2 −0.105 and −0.118; Ni1 0.013 and 0.013; Ni2 0.009 and 0.011 μB.", "In the calculated order, spins are parallel out to 2.46 Å, and opposed in all of the Ce2–Ni1 pairs at 3.07 Å and in none of the Ce1–Ce2 pairs at 3.63 Å. An element's sites are numbered as they come in the structure. The real crystal's pattern can be another.", "The remaining notes are on the crystal's structure and ground state.", "DFT often gives a metal weak moments that the real one lacks, so this one's may not be real."]}, "run_times": {"this_property": ["r²SCAN single point with force-theorem magnetic anisotropy, 2 runs (18 atoms, 256 k-points, spin-polarised): 2.1 min and 3.5 min (2,048-point k-mesh for the non-self-consistent bands) on 16 vCPUs (AMD EPYC).", "pymatgen, Ewald sums of magnetic dipoles: 1 s on 4 vCPUs (AMD EPYC).", "Together these used 88 vCPU-minutes."]}}